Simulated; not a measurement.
{"material": "amorphous SiO₂/largely crystalline HfO₂ with an oxide layer of 50% Li and 50% Ta", "family": "dipole layers between amorphous silica and largely crystalline hafnia", "design": {"dopant": "Li", "codopant": "Ta", "share": 50}, "added_cations_1e14_per_cm2": {"Li": 3.63, "Ta": 3.63}, "method": "Learned potentials made this structure. NEP89 quenched the two films, and PET-MAD relaxed them, and then, with every mass set to 25 u, melted the middle of the stack at 5000 K, held it at 3200 K for 4.5 ps, cooled it to 1400 K in 9 ps and then to 100 K, and relaxed it. r²SCAN at 500 eV (PAW, Γ point, dipole correction) then relaxed it for up to 12 steps, towards 0.12 eV/Å. Atoms tagged 0 stayed where the potentials put them, and those tagged 2 moved as one body. The undoped stacks' and crystalline oxides' values were calculated beforehand in the DFT code, with the same PAW files. A threshold shift is the vacuum step of a blank, which is the same stack with a layer of HfO₂, less this stack's.", "check_against_measurements": "This method missed its check: for six elements, differences between mean shifts were 0.32 V off, where 0.25 was allowed and predicting no change gives 0.44. That supports a large change's direction, and not its size. The other quantities are unchecked. No measured shift was compared for Li.", "limits": "There is no silicon channel, gate metal or fixed charge, and the layer was put at the interface by hand. The potentials have no explicit long-range electrostatics. PET-MAD's energies favour large dipoles more than r²SCAN's do, so it probably exaggerates differences between layers. The slab's free faces can set its gap. The melt's height is fixed by an assumed volume for each oxide, which the added thickness mostly repeats.", "note": "This is one small glass. Its step scatters from glass to glass by 0.6 to 1.2 V, depending on the layer, so only the mean of many is a prediction. A state's shares are as the DFT code divides it among the atoms, and another division would give other shares.", "zero_of_the_shifts": "The blank only adds HfO₂ to HfO₂, which should shift nothing, yet its vacuum step lies 0.26 ± 0.05 V from that of the stack with no layer, for an unknown cause. So the zero of these shifts is unsure by about that much, and those from the blank were mostly more negative than the measured ones.", "threshold_shift_of_all_cells_V": {"mean": -0.584, "standard_error": 0.069, "cells": 128, "mean_from_the_stack_with_no_layer": -0.319}, "r2SCAN": {"vacuum_step_hafnia_less_silica_eV": -1.779, "slab_gap_eV": 4.155, "highest_filled_state_shares": {"O": 0.95, "Si": 0.0, "Hf": 0.05, "Ta": 0.0, "Li": 0.0}, "lowest_empty_state_shares": {"O": 0.38, "Si": 0.0, "Hf": 0.16, "Ta": 0.46, "Li": 0.0}, "threshold_shift_V": 0.689, "largest_force_left_eV_per_angstrom": 0.72, "dopants": {"Li": {"effective_coordination_number": 3.46, "oxygen_bond_angstrom": 2.012, "share_of_its_oxygens_on_Si": 0.71, "share_of_its_oxygens_on_Hf": 0.64}, "Ta": {"effective_coordination_number": 4.49, "oxygen_bond_angstrom": 1.905, "share_of_its_oxygens_on_Si": 0.06, "share_of_its_oxygens_on_Hf": 0.83}}, "Si_O_Si_bridges": 41, "oxygens_on_one_Si": 14, "O_O_bonds": 0}, "structure_from_the_learned_potentials": {"cell_angstrom": [10.5, 10.5, 29.0], "elements": "O O O Si O O Si Si O O O O O O Si O O Si Si O O O Si O O Si Si Si Si O O O Si Si O O O O O O O O O Si O Si O O O O O O Si Si Si O Si O Si O Si O O Si O Si Si O O O O O O O Hf Hf O O O Hf O O O Hf O Hf Hf O O O O Hf O Hf O O Hf O Hf O Hf O O Hf O Hf O O O O O O Hf O O O O Hf Hf Hf O O O O O Hf O Hf O O O Hf Hf Hf O O Hf O Hf O O O O O O O Ta Li Ta O Li O Li O Ta O O Ta O Li O O O O", "tags": "01010100010011000111100111110000001010000111001100110011100000001111001121211112211112222111111121111222212212222111221122211112121121122122112111111111111111111111", "positions_angstrom": [[1.491, 1.993, 8.993], [2.506, 4.049, 10.658], [9.067, 2.102, 5.487], [4.879, 10.127, 13.822], [9.126, 8.83, 7.644], [4.113, 4.726, 14.045], [10.117, 4.784, 8.368], [3.852, 3.66, 6.656], [1.049, 8.034, 7.711], [4.138, 8.356, 10.815], [8.272, 7.332, 5.644], [5.706, 0.946, 8.214], [7.436, 1.76, 10.274], [0.487, 10.064, 9.176], [5.2, 6.271, 7.27], [8.322, 10.027, 5.449], [3.523, 3.583, 8.216], [0.809, 0.9, 10.0], [2.835, 7.636, 11.576], [0.545, 4.783, 12.438], [7.135, 7.397, 10.595], [2.605, 4.09, 5.743], [10.39, 8.672, 8.647], [1.796, 0.514, 11.242], [8.905, 6.121, 12.011], [8.633, 1.915, 11.431], [7.372, 6.683, 12.046], [9.708, 4.77, 11.553], [1.323, 4.971, 6.118], [8.034, 4.657, 5.84], [4.728, 7.453, 6.264], [4.507, 6.543, 8.718], [7.152, 0.854, 8.965], [3.943, 8.838, 6.56], [2.212, 7.279, 10.068], [4.949, 4.838, 6.566], [10.059, 4.804, 9.96], [9.481, 3.463, 7.664], [6.614, 1.457, 5.768], [8.233, 0.871, 7.746], [0.058, 4.29, 5.378], [7.291, 9.775, 9.458], [2.754, 2.397, 12.887], [3.636, 7.779, 9.33], [1.112, 4.947, 7.746], [1.286, 8.006, 6.098], [9.97, 1.496, 10.638], [3.774, 1.89, 10.392], [4.82, 10.1, 6.133], [6.773, 6.34, 7.531], [8.735, 3.5, 11.799], [9.594, 7.982, 9.869], [9.26, 3.594, 6.047], [5.319, 1.043, 6.623], [2.81, 2.932, 9.521], [4.52, 8.534, 14.009], [3.142, 1.271, 11.767], [9.29, 6.03, 7.729], [9.034, 8.709, 6.02], [0.013, 8.662, 5.37], [8.076, 6.075, 6.647], [2.578, 8.879, 5.71], [1.52, 6.485, 5.621], [8.101, 0.973, 6.123], [6.413, 0.0, 13.773], [1.213, 8.777, 14.057], [8.092, 8.657, 10.28], [3.347, 6.373, 12.447], [3.565, 8.89, 8.139], [4.25, 2.17, 6.227], [4.125, 0.248, 12.539], [8.7, 0.184, 18.317], [6.863, 5.338, 22.923], [7.282, 3.787, 19.822], [4.151, 5.575, 23.023], [4.594, 9.132, 19.218], [0.11, 8.664, 17.627], [5.047, 7.112, 19.124], [4.188, 6.78, 15.813], [4.268, 1.672, 23.063], [8.175, 0.223, 23.065], [8.159, 9.256, 15.65], [5.412, 2.431, 18.439], [9.839, 9.302, 19.342], [0.589, 2.817, 17.312], [6.932, 7.265, 22.237], [1.369, 3.531, 21.454], [5.229, 7.288, 23.456], [10.449, 3.455, 23.042], [0.945, 10.364, 19.622], [2.347, 6.667, 19.895], [2.462, 4.406, 12.63], [10.145, 8.929, 13.805], [8.228, 9.606, 13.553], [8.182, 1.336, 20.689], [9.271, 4.384, 15.388], [9.525, 9.046, 22.858], [10.4, 7.342, 19.784], [3.728, 5.311, 19.434], [6.222, 10.403, 19.439], [7.344, 1.893, 18.86], [7.992, 8.023, 23.63], [8.278, 6.148, 21.092], [9.141, 5.075, 22.617], [5.658, 1.922, 21.63], [3.328, 8.781, 15.883], [2.682, 2.082, 21.981], [4.861, 5.362, 21.208], [6.649, 0.766, 16.908], [2.297, 4.988, 22.46], [2.946, 10.464, 23.222], [8.45, 8.979, 21.148], [6.353, 3.844, 21.475], [4.351, 0.199, 15.279], [3.387, 9.54, 20.816], [2.959, 8.274, 17.798], [10.224, 6.735, 23.103], [4.14, 8.902, 22.692], [5.732, 6.647, 17.238], [3.453, 4.66, 15.921], [4.598, 3.622, 23.537], [5.459, 10.483, 23.183], [7.986, 3.262, 22.521], [10.154, 5.658, 17.783], [1.774, 7.667, 15.124], [8.74, 6.183, 19.126], [2.026, 5.434, 17.22], [9.352, 1.767, 22.4], [8.03, 8.0, 18.463], [0.173, 0.317, 23.01], [8.222, 3.027, 17.487], [5.189, 6.475, 13.858], [6.795, 0.082, 21.557], [1.249, 7.174, 18.141], [2.018, 10.037, 14.694], [2.844, 7.315, 22.918], [1.654, 0.186, 21.489], [3.572, 2.666, 16.198], [1.261, 6.793, 21.711], [5.766, 8.736, 21.29], [0.312, 1.877, 20.914], [0.013, 5.059, 21.032], [0.803, 8.762, 21.826], [7.369, 5.534, 17.724], [4.616, 4.96, 17.65], [6.443, 2.987, 15.387], [7.476, 9.561, 17.281], [6.976, 1.849, 13.949], [7.561, 4.202, 16.165], [6.47, 5.801, 15.395], [2.652, 1.427, 14.706], [8.428, 1.145, 12.836], [0.688, 1.641, 18.825], [5.675, 8.716, 17.125], [0.412, 4.352, 16.463], [2.549, 3.834, 19.819], [3.878, 0.154, 17.898], [4.805, 1.46, 16.98], [6.23, 5.615, 12.38], [10.256, 8.145, 11.833], [7.15, 7.767, 13.274], [1.712, 8.396, 12.479], [1.648, 4.263, 14.972], [8.638, 9.288, 11.645]]}, "structure_after_r2SCAN": {"cell_angstrom": [10.5, 10.5, 29.0], "elements": "O O O Si O O Si Si O O O O O O Si O O Si Si O O O Si O O Si Si Si Si O O O Si Si O O O O O O O O O Si O Si O O O O O O Si Si Si O Si O Si O Si O O Si O Si Si O O O O O O O Hf Hf O O O Hf O O O Hf O Hf Hf O O O O Hf O Hf O O Hf O Hf O Hf O O Hf O Hf O O O O O O Hf O O O O Hf Hf Hf O O O O O Hf O Hf O O O Hf Hf Hf O O Hf O Hf O O O O O O O Ta Li Ta O Li O Li O Ta O O Ta O Li O O O O", "tags": "01010100010011000111100111110000001010000111001100110011100000001111001121211112211112222111111121111222212212222111221122211112121121122122112111111111111111111111", "positions_angstrom": [[1.491, 1.993, 8.993], [2.437, 4.057, 10.592], [9.067, 2.102, 5.487], [4.708, 10.066, 13.731], [9.126, 8.83, 7.644], [4.109, 4.609, 13.826], [10.117, 4.784, 8.368], [3.852, 3.66, 6.656], [1.049, 8.034, 7.711], [4.016, 8.341, 10.821], [8.272, 7.332, 5.644], [5.706, 0.946, 8.214], [7.41, 1.774, 10.26], [0.423, 10.099, 9.101], [5.2, 6.271, 7.27], [8.322, 10.027, 5.449], [3.523, 3.583, 8.216], [0.766, 0.901, 9.948], [2.68, 7.606, 11.525], [0.474, 4.878, 12.382], [7.088, 7.344, 10.379], [2.605, 4.09, 5.743], [10.39, 8.672, 8.647], [1.735, 0.442, 11.159], [8.766, 6.096, 11.922], [8.61, 1.902, 11.398], [7.222, 6.631, 11.835], [9.636, 4.77, 11.528], [1.323, 4.971, 6.118], [8.034, 4.657, 5.84], [4.728, 7.453, 6.264], [4.507, 6.543, 8.718], [7.152, 0.854, 8.965], [3.943, 8.838, 6.56], [2.139, 7.25, 9.989], [4.949, 4.838, 6.566], [10.011, 4.769, 9.948], [9.481, 3.463, 7.664], [6.614, 1.457, 5.768], [8.233, 0.871, 7.746], [0.058, 4.29, 5.378], [7.275, 9.774, 9.412], [2.608, 2.342, 12.805], [3.594, 7.762, 9.314], [1.112, 4.947, 7.746], [1.286, 8.006, 6.098], [9.943, 1.507, 10.601], [3.734, 1.891, 10.373], [4.82, 10.1, 6.133], [6.773, 6.34, 7.531], [8.718, 3.469, 11.817], [9.595, 7.948, 9.84], [9.26, 3.594, 6.047], [5.319, 1.043, 6.623], [2.79, 2.931, 9.496], [4.374, 8.466, 13.873], [3.044, 1.238, 11.699], [9.29, 6.03, 7.729], [9.034, 8.709, 6.02], [0.013, 8.662, 5.37], [8.076, 6.075, 6.647], [2.578, 8.879, 5.71], [1.52, 6.485, 5.621], [8.101, 0.973, 6.123], [6.224, -0.016, 13.601], [0.949, 8.586, 14.021], [8.063, 8.609, 10.169], [3.231, 6.351, 12.383], [3.565, 8.89, 8.139], [4.25, 2.17, 6.227], [3.955, 0.169, 12.454], [8.282, -0.015, 17.979], [6.312, 5.038, 22.507], [7.104, 3.646, 19.557], [3.6, 5.275, 22.607], [4.079, 8.854, 18.915], [-0.465, 8.276, 17.226], [4.551, 6.874, 18.787], [4.048, 6.627, 15.613], [3.716, 1.372, 22.647], [7.624, -0.077, 22.649], [7.665, 9.131, 15.416], [5.053, 2.272, 18.434], [9.208, 8.808, 18.95], [0.472, 2.427, 16.806], [6.381, 6.965, 21.821], [0.818, 3.231, 21.038], [4.678, 6.988, 23.04], [9.898, 3.155, 22.626], [0.291, 9.918, 19.265], [1.823, 6.416, 19.539], [2.38, 4.376, 12.553], [9.891, 8.777, 13.78], [8.029, 9.55, 13.422], [7.625, 1.079, 20.305], [9.249, 4.121, 15.018], [8.974, 8.746, 22.442], [9.819, 6.878, 19.4], [3.19, 5.074, 18.907], [5.734, 10.127, 19.014], [7.051, 1.762, 18.459], [7.44, 7.723, 23.214], [7.727, 5.848, 20.676], [8.59, 4.775, 22.201], [5.107, 1.622, 21.214], [3.141, 8.615, 15.733], [2.13, 1.782, 21.565], [4.31, 5.062, 20.792], [6.209, 0.85, 16.646], [1.746, 4.688, 22.044], [2.394, 10.164, 22.806], [7.899, 8.679, 20.732], [5.802, 3.544, 21.059], [4.092, 0.103, 15.164], [2.829, 9.266, 20.444], [2.503, 8.081, 17.564], [9.673, 6.435, 22.687], [3.589, 8.602, 22.276], [5.644, 6.541, 17.086], [3.428, 4.55, 15.68], [4.047, 3.322, 23.122], [4.908, 10.183, 22.767], [7.435, 2.962, 22.105], [10.004, 5.217, 17.44], [1.492, 7.44, 15.073], [8.562, 5.141, 18.972], [1.968, 5.13, 17.09], [8.801, 1.467, 21.984], [7.305, 7.878, 17.984], [-0.378, 0.017, 22.594], [8.062, 2.957, 17.228], [5.103, 6.445, 13.655], [6.244, -0.218, 21.141], [0.813, 6.927, 17.701], [1.78, 9.834, 14.626], [2.293, 7.015, 22.502], [1.103, -0.114, 21.073], [3.4, 2.538, 16.015], [0.71, 6.493, 21.295], [5.214, 8.436, 20.874], [-0.233, 1.566, 20.503], [-0.651, 4.563, 20.51], [0.252, 8.462, 21.41], [7.219, 5.32, 17.476], [4.581, 4.744, 17.371], [6.437, 3.058, 14.945], [6.918, 9.475, 17.015], [6.788, 1.809, 13.647], [7.511, 4.18, 15.794], [6.426, 5.8, 15.181], [2.414, 1.246, 14.556], [8.356, 1.074, 12.76], [0.053, 0.987, 18.094], [5.09, 8.635, 16.822], [0.338, 4.039, 16.126], [2.087, 3.596, 19.484], [3.283, -0.024, 17.729], [4.356, 1.28, 16.982], [6.081, 5.559, 12.133], [10.06, 7.949, 11.822], [6.927, 7.719, 13.044], [1.495, 8.268, 12.429], [1.632, 4.19, 14.701], [8.548, 9.2, 11.566]]}, "run_times": ["melt and quench of 2 cells with the learned potential PET-MAD, 64 runs (164 atoms): 1,994 to 6,087 s each on 4 vCPUs (AMD EPYC, Intel Xeon).", "r²SCAN relaxation, 128 runs (164 atoms): 133 to 857 s each on 16 vCPUs (AMD EPYC, Intel Xeon).", "HSE06 single point, 4 runs (164 atoms): 592 to 781 s each on 16 vCPUs (AMD EPYC, Intel Xeon)."]}